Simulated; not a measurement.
{"formula": "PdCuAl3", "space_group": "Cmc2_1", "property": "Bader charges", "method": {"name": "r²SCAN, with Bader's analysis of the density", "program": "our DFT code", "known_error": "In our tests on over 100 crystals, our DFT code's and VASP's mean charges of an element differed by 0.01 e in the median, and by about 0.3 e at most, in perchlorates, where our DFT code's match a calculation with all the electrons."}, "notes": ["Sites are numbered by element in the order of the structure's list, and are given only where an element's atoms differ by 0.05 e or more.", "A Bader charge is not an oxidation state: in a salt it's usually smaller, and in an alloy it also counts how the atoms share the space.", "Our own script averages the atoms' charges, and gives any maximum of the density on a bond between two like atoms of a non-metal or metalloid to those atoms.", "Electrons between the atoms, as in an electride, count as an atom's unless the density has a maximum there."], "structure": {"cell": {"a": 4.467, "b": 13.67, "c": 4.658}, "sites": [["Pd", "4a", 0, 0.1422, 0], ["Cu", "4a", 0, 0.3602, 0.1198], ["Al", "4a", 0, 0.054, 0.5006], ["Al", "4a", 0, 0.2476, 0.5412], ["Al", "4a", 0, 0.444, 0.6234]], "relaxed_in": "r²SCAN", "starting_structure": "a calculated one from the Alexandria database"}, "values": {"mean_charges_e": {"Pd": -2.67, "Cu": -1.27, "Al": 1.31}, "charges_of_unlike_sites_e": {"Al1": 1.37, "Al2": 1.37, "Al3": 1.2}, "mean_basin_volumes_Å3": {"Pd": 25.9, "Cu": 17.9, "Al": 9.1}}, "ground_state": {"method": "r²SCAN", "program": "our DFT code", "energy_above_hull_meV_per_atom": 106, "magnetic_order": "none"}, "notes_on_the_results": {"notes": ["The remaining notes are on the crystal's structure and ground state.", "The crystal lies 106 meV per atom above another structure of this formula, one built by analogy with a form of PdPtAl₃, in space group P3m1."]}, "run_times": {"this_property": ["Our DFT code, r²SCAN single point with Bader charges (10 atoms, 648 k-points): 72 s on 4 vCPUs (Intel Xeon)."]}}